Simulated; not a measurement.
{"formula": "BaPt4In4", "space_group": "P4_2/nmc", "property": "plasma frequency and Fermi velocity", "method": {"name": "r²SCAN", "program": "The DFT code and BoltzTraP2 26.3.1", "known_error": "In our tests on 28 metals, its plasma frequencies missed the measured ones by 13% in the median and were mostly too high, most of all in the magnets Fe and FeSn, at 1.7 and 2.6 times the measured."}, "notes": ["BoltzTraP2 interpolated the bands from 880 irreducible k-points. The sums over the Fermi surface are at 300 K, without spin–orbit coupling. The plasma frequency is Drude's, unscreened. All electrons are taken to have one mean free path λ, which isn't calculated. Correlations that make electrons heavier are left out."], "values": {"plasma_frequency_eV": 4.01, "rms_fermi_velocity_1e5_m_per_s": 5.5, "resistivity_times_mean_free_path_1e-16_ohm_m2": 18.6, "lowest_plasma_frequency_eV": 3.66, "highest_plasma_frequency_eV": 4.18, "resistivity_times_mean_free_path_along_best_axis_1e-16_ohm_m2": 17.4, "resistivity_times_mean_free_path_along_worst_axis_1e-16_ohm_m2": 21.6}, "structure": {"origin_choice": 2, "cell": {"a": 6.808, "c": 8.856}, "sites": [["Ba", "2a", 0.75, 0.25, 0.75], ["Pt", "8g", 0.25, 0.0532, 0.5713], ["In", "8g", 0.25, 0.0006, 0.876]], "relaxed_in": "r²SCAN", "starting_structure": "a calculated one from the Alexandria database"}, "ground_state": {"method": "r²SCAN", "program": "dft", "energy_above_hull_meV_per_atom": 26, "magnetic_order": "none"}, "notes_on_the_results": {"notes": ["The plasma frequency is 4.18 eV in the ab plane and 3.66 along c, with a root mean square of 4.01. On their own k-mesh, these sums have 0.46 states per eV and atom at the Fermi level.", "The resistivity times λ is 17.4 × 10⁻¹⁶ Ω m² in the ab plane and 21.6 along c, with a harmonic mean of 18.6."]}, "run_times": {"this_property": ["r²SCAN single point with band energies, 10 runs (18 atoms, 96 k-points): from 12 s (bands at 30 k-points) to 2.3 min (bands at 320 k-points) on 16 vCPUs, summing to 7.7 min.", "BoltzTraP2, band interpolation and Boltzmann transport, 5 runs (18 atoms, 8 bands): from 3 s (30 irreducible k-points) to 8 s (880 irreducible k-points) on 4 vCPUs (Intel Xeon), summing to 24 s.", "Together these used 2.1 vCPU-hours."]}}